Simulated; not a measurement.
{"formula": "NbCoIrZn", "space_group": "F-43m", "property": "surface energy and work function", "of": {"face": "(1 1 0)", "termination": "NbCoIrZn, with NbCoIrZn at 2.15 Å beneath it as cut"}, "method": {"name": "r²SCAN on a slab", "program": "dft", "known_error": "In our r²SCAN tests on four faces of Fe and Ni, work functions were 0.25 to 1.0 eV too low, and Fe's mean surface energy matched measurement; other magnets' are untested."}, "notes": ["The slab was started in the crystal's magnetic order, and no other was tried at the face.", "The surface stress is rough: in our test on one face of a metal, it went from 0.8 to 1.9 N/m with the mesh and the thickness.", "The moments are sizes, for each element's outermost atoms, however deep those lie. Each is within a sphere whose radius is about 0.4 of its atom's shortest bond, so a change in that bond at the face changes the value by that alone.", "The cut breaks 15.2 Co–Ir (3.05 Å), 15.2 Nb–Zn (3.05 Å), 7.6 Co–Zn (2.64 Å), 7.6 Ir–Zn (2.64 Å), 7.6 Nb–Co (2.64 Å) and 7.6 Nb–Ir (2.64 Å) bonds per nm², for the two new faces together.", "The slab is bare and stoichiometric. A learned potential (PET-OMat) chose its cut and starting positions, from which r²SCAN relaxed it. A reconstruction may have been missed, and no other thickness was tried.", "The values leave out spin–orbit coupling.", "The remaining notes are on the crystal's structure and ground state.", "r²SCAN can give a metal moments that are too large, or that the real one lacks, and can choose the wrong order."], "caution": "The crystal's structure or ground state is in some doubt; see the notes after the results.", "values": {"surface_energy_J_per_m2": 2.37, "work_function_eV": 4.62, "tensile_surface_stress_averaged_over_directions_N_per_m": 3.5, "outer_atoms_move_out_from_slab_middle_A": {"Nb": -0.04, "Co": -0.11, "Ir": -0.1, "Zn": 0.16}, "moment_within_spheres_of_topmost_atoms_μB": {"Co": 1.68}, "their_moment_within_spheres_in_the_crystal_μB": {"Co": 1.59}}, "structure": {"cell": {"a": 6.098}, "sites": [["Nb", "4a", 0, 0, 0], ["Co", "4c", 0.25, 0.25, 0.25], ["Ir", "4d", 0.75, 0.75, 0.75], ["Zn", "4b", 0.5, 0.5, 0.5]], "relaxed_in": "r²SCAN", "starting_structure": "a calculated one from the Alexandria database", "slab": {"atoms": 24, "thickness_A": 12.9, "surface_cell": {"a": 4.31, "b": 6.11, "gamma": 90.0}}}, "ground_state": {"method": "r²SCAN", "program": "dft", "energy_above_hull_meV_per_atom": 0, "magnetic_order": "antiferromagnetic"}, "notes_on_the_results": {"notes": ["The remaining notes are on the crystal's structure and ground state.", "The crystal's relaxation moved far from the starting structure.", "The crystal's relaxation began in space group I-4m2 with 4 atoms in the primitive cell, and ended within 0.03 Å of the higher symmetry of space group F-43m."]}, "run_times": {"this_property": ["The learned potential PET-OMat, first guess at the structure, which DFT may not use (8 atoms): 9 s on 4 vCPUs (Intel Xeon).", "The learned potential PET-OMat, screening and relaxations of candidate slabs, 3 runs (at most 96 atoms): from 25 s (1 face) to 81 s (8 faces) on 16 vCPUs (Intel Xeon), summing to 2.4 min.", "r²SCAN relaxation in a fixed cell, 5 runs (spin-polarised, cell with vacuum): from 68 s (16 atoms, 81 k-points, 5 steps) to 2.3 min (24 atoms, 45 k-points, 7 steps) on 16 vCPUs, summing to 8.0 min.", "r²SCAN single point, 9 runs (spin-polarised): from 17 s (8 atoms, 1,859 k-points) to 2.5 min (24 atoms, 104 k-points, cell with vacuum) on 16 vCPUs, summing to 10 min.", "Together these used 5.5 vCPU-hours.", "These runs were for 5 cuts of its faces together."]}}